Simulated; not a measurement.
{"formula": "FeGa3", "space_group": "P4_2/mnm", "property": "sound speeds, the Debye temperature, and rough estimates of the thermal conductivity", "method": {"name": "Christoffel's equation for sound, starting from the crystal as relaxed in MS2", "program": "VASP 6.6.1", "run_in": "MS2", "by_quantity": ["Debye temperature, longitudinal speed of sound, transverse speed of sound: MS2, from the elastic constants"], "in_general": "The elastic constants, from strained cells in the ground state's own method, give the speeds and the Debye temperature. Cahill's model gives the conductivity of a glass, and Slack's formula a rough one for the crystal, with no scattering calculated and the anharmonicity guessed from Poisson's ratio. In our test on 51 measured crystals, with r²SCAN's elastic constants, Slack's was typically off by a factor of 2.6, either way. The ground state's own program gives the stresses. Our own scripts fit the elastic constants to them, and apply the published formulas."}, "values": {"longitudinal_sound_speed_of_a_polycrystal_in_km/s": 5.54, "shear_sound_speed_of_a_polycrystal_in_km/s": 3.24, "Debye_mean_of_the_sound_speeds_in_km/s": 3.58, "highest_sound_speed_in_any_direction_in_km/s": 5.81, "lowest_sound_speed_in_any_direction_in_km/s": 2.65, "acoustic_impedance_of_a_polycrystal_in_MRayl": 39.7, "Debye_temperature_from_the_elastic_constants_in_K": 428, "least_lattice_thermal_conductivity_at_300_K_by_Cahill's_model_in_W/(m_K)": 0.96, "lattice_thermal_conductivity_at_300_K_by_Slack's_formula_in_W/(m_K)": 10.4}, "structure": {"cell": {"a": 6.177, "c": 6.441}, "sites": [["Fe", "4f", 0.1551, 0.1551, 0], ["Ga", "4c", 0, 0.5, 0], ["Ga", "8j", 0.3445, 0.3445, 0.2624]], "relaxed_in": "MS2", "starting_structure": "a measured one from the Crystallography Open Database"}, "notes_on_the_results": {"notes": ["Sound, from the elastic constants by VASP's MS2: in a polycrystal 5.54 km/s lengthwise and 3.24 in shear, from a bulk modulus of 120 GPa, a shear modulus of 75.4 GPa and a density of 7.16 g/cm³. Its acoustic impedance is 39.7 MRayl.", "The three waves' speeds in km/s are 5.57, 3.59 and 3.50 along a; 4.71, 3.59 and 3.59 along c. Over all directions they range from 2.65 to 5.81.", "Debye temperature: 428 K, from a mean speed of 3.58 km/s, which is over the single crystal's directions and weights the slowest waves most.", "Cahill's model gives 0.96 W/(m K) at 300 K for the conductivity that its lattice would have as a glass, which is roughly the least that it could have.", "Slack's formula gives 10 W/(m K) at 300 K, for 16 atoms in the primitive cell and a Grüneisen parameter of 1.45, which is only guessed from Poisson's ratio, 0.24. No scattering of phonons was calculated."]}, "run_times": {"this_calculation": ["The learned potential PET-OMat, finite-difference Hessian to precondition DFT's relaxation, 4 runs (16 atoms): 10 to 11 s each on 4 vCPUs (AMD EPYC), summing to 43 s.", "VASP, MS2 relaxation in a fixed cell for the elastic constants, 2 runs (16 atoms, 200 k-points): 33 min (6 steps) and 60 min (10 steps) on 32 vCPUs.", "VASP, MS2 relaxation in a fixed cell for the elastic constants, 2 runs (16 atoms, 200 k-points, 5 steps): 27 to 34 min each on 16 vCPUs.", "Together these used 66 vCPU-hours."]}}